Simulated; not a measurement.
{"formula": "In2SnSe", "space_group": "I-42d", "property": "shifts of the vibrations at Γ with pressure", "method": {"name": "harmonic modes at Γ, from force constants by displacements in r²SCAN+rVV10, in cells with 2% less and more volume, with the shape and atoms relaxed", "program": "The DFT code, with our own scripts for the modes and their slopes", "known_error": "In our only test on a metal, Sb, the slope was nearly twice the measured one, while in 14 insulators without moments, half of 62 measured slopes, all under 10 cm⁻¹ per GPa, were met within 0.4."}, "notes": ["A Grüneisen parameter is −d ln ν/d ln V, and a slope is that times the frequency over the bulk modulus, both at zero pressure and 0 K.", "Under 50 cm⁻¹ neither a Grüneisen parameter nor a slope counts as a value, since a small error in the forces can change them much.", "In our tests, two codes' Grüneisen parameters differed by up to 0.15 for lines above 170 cm⁻¹, and mostly by up to 0.4 for those from 90 to 150, and none under 90 was compared. For a line near 90 cm⁻¹ that pressure softens fast, they were −5.9 and −4.4.", "In our tests on 20 non-magnetic metals in r²SCAN, 1.5 times the k-points along each axis changed the highest line's Grüneisen parameter by 3% or less in 18, and by 10 and 14% in the other two.", "The k-points can move a metal's low modes far: in our tests a denser mesh raised one by half in one metal, and made a large imaginary one real in another.", "The values leave out spin–orbit coupling."], "caution": "Some of these results are doubtful; see the notes after them.", "values": {"highest_mode_slope_cm-1_per_GPa": 5.2, "highest_mode_gruneisen_parameter": 1.12, "least_gruneisen_parameter_of_modes_from_50_cm-1": -0.6, "modes": [{"frequency_cm-1": 37, "symmetry": "E", "allowed_in": "Raman and infrared", "gruneisen_parameter": null, "slope_cm-1_per_GPa": null, "kinetic_energy_and_motion": "In 61%, Sn 30%"}, {"frequency_cm-1": 48, "symmetry": "E", "allowed_in": "Raman and infrared", "gruneisen_parameter": null, "slope_cm-1_per_GPa": null, "kinetic_energy_and_motion": "In 71%, Sn 18%"}, {"frequency_cm-1": 57, "symmetry": "B2", "allowed_in": "Raman and infrared", "gruneisen_parameter": -0.6, "slope_cm-1_per_GPa": -0.8, "kinetic_energy_and_motion": "In 64%, Sn 23%"}, {"frequency_cm-1": 61, "symmetry": "B1", "allowed_in": "Raman", "gruneisen_parameter": -0.5, "slope_cm-1_per_GPa": -0.7, "kinetic_energy_and_motion": "In 62%, Sn 31%"}, {"frequency_cm-1": 126, "symmetry": "A2", "allowed_in": "neither Raman nor infrared", "gruneisen_parameter": 1.4, "slope_cm-1_per_GPa": 4.1, "kinetic_energy_and_motion": "In 100%"}, {"frequency_cm-1": 129, "symmetry": "A1", "allowed_in": "Raman", "gruneisen_parameter": 1.2, "slope_cm-1_per_GPa": 3.8, "kinetic_energy_and_motion": "In 100%"}, {"frequency_cm-1": 134, "symmetry": "E", "allowed_in": "Raman and infrared", "gruneisen_parameter": 1.7, "slope_cm-1_per_GPa": 5.4, "kinetic_energy_and_motion": "Se 69%, Sn 31%; stretches In–Se"}, {"frequency_cm-1": 136, "symmetry": "B1", "allowed_in": "Raman", "gruneisen_parameter": 2.0, "slope_cm-1_per_GPa": 6.3, "kinetic_energy_and_motion": "Se 88%; stretches In–Se"}, {"frequency_cm-1": 144, "symmetry": "B2", "allowed_in": "Raman and infrared", "gruneisen_parameter": 2.4, "slope_cm-1_per_GPa": 8.2, "kinetic_energy_and_motion": "Se 68%, In 32%; stretches In–Se"}, {"frequency_cm-1": 155, "symmetry": "A2", "allowed_in": "neither Raman nor infrared", "gruneisen_parameter": 1.1, "slope_cm-1_per_GPa": 3.9, "kinetic_energy_and_motion": "In 100%"}, {"frequency_cm-1": 157, "symmetry": "E", "allowed_in": "Raman and infrared", "gruneisen_parameter": 2.1, "slope_cm-1_per_GPa": 7.9, "kinetic_energy_and_motion": "Se 74%, In 25%; stretches In–Se"}, {"frequency_cm-1": 174, "symmetry": "B1", "allowed_in": "Raman", "gruneisen_parameter": 1.54, "slope_cm-1_per_GPa": 6.2, "kinetic_energy_and_motion": "Sn 58%, In 37%"}, {"frequency_cm-1": 174, "symmetry": "E", "allowed_in": "Raman and infrared", "gruneisen_parameter": 1.48, "slope_cm-1_per_GPa": 6.0, "kinetic_energy_and_motion": "In 43%, Sn 40%, Se 17%"}, {"frequency_cm-1": 193, "symmetry": "E", "allowed_in": "Raman and infrared", "gruneisen_parameter": 1.24, "slope_cm-1_per_GPa": 5.6, "kinetic_energy_and_motion": "Sn 52%, In 47%"}, {"frequency_cm-1": 198, "symmetry": "B2", "allowed_in": "Raman and infrared", "gruneisen_parameter": 1.12, "slope_cm-1_per_GPa": 5.2, "kinetic_energy_and_motion": "In 51%, Sn 49%"}], "bulk_modulus_GPa": 43, "percent_change_of_axes_for_1_percent_of_volume": {"a": 0.35, "c": 0.3}}, "structure": {"cell": {"a": 6.34, "c": 12.959}, "sites": [["In", "8d", 0.2526, 0.25, 0.125], ["Sn", "4a", 0, 0, 0], ["Se", "4b", 0, 0, 0.5]], "relaxed_in": "r²SCAN+rVV10", "starting_structure": "a calculated one from the Alexandria database"}, "ground_state": {"method": "r²SCAN+rVV10", "program": "dft", "energy_above_hull_meV_per_atom": 54, "magnetic_order": "none"}, "notes_on_the_results": {"notes": ["If it's really a metal, free electrons largely hide the infrared lines.", "A separate calculation of its harmonic spectrum, by frozen waves, found no imaginary mode at its own wavevectors.", "The remaining notes are on the crystal's structure and ground state.", "The ground state's bands, in r²SCAN+rVV10, touch or overlap only slightly, and that functional can close a real gap."]}, "run_times": {"this_property": ["r²SCAN+rVV10 relaxation in a fixed cell, 3 runs (8 atoms, 392 k-points): from 20 s (1 step) to 79 s (3 steps) on 4 vCPUs, summing to 2.8 min.", "r²SCAN+rVV10 relaxation in a fixed cell, 2 runs (8 atoms, 392 k-points): 5 s (1 step) and 14 s (2 steps) on 16 vCPUs.", "r²SCAN+rVV10 finite-difference Γ-point phonons with their ground state, 3 runs (8 atoms, 392 k-points): 3.1 to 7.2 min each on 16 vCPUs, summing to 14 min.", "Together these used 3.9 vCPU-hours."]}}